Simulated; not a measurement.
{"formula": "CsKFeBr4", "space_group": "P-1", "property": "magnetic ground state among collinear orders", "method": {"name": "r²SCAN+U+rVV10 (U = 2.5 eV on Fe)", "program": "dft", "known_error": "On oxides and halides with a U in our tests, it told rightly whether a magnet has a net moment or is an antiferromagnet in 158 of 184, missed measured ordered moments by 0.3 μB on average, and gave an order to 10 of 11 that really have none. Its competing phases and elements may have used any of our builds. Put on one zero, their energies agreed within 0.13 meV per atom in nine of ten, but about one magnetic run in fifty ended in another state."}, "notes": ["The moments are spins alone, and a site's is that within a sphere whose radius is about 0.4 of its atom's shortest bond.", "A label such as Br1 counts that element's sites, in the structure's order.", "In our tests on five chlorides and bromides, the gap in r²SCAN with a U was up to 1.5 eV too narrow.", "With a U, an order of the d orbitals can distort a crystal far more than it really does."], "caution": "Some of these results are doubtful; see the notes after them.", "structure": {"cell": {"a": 6.661, "b": 7.582, "c": 9.876, "alpha": 89.33, "beta": 75.15, "gamma": 87.82}, "sites": [["Cs", "2i", 0.2237, 0.2511, 0.0883], ["K", "2i", 0.3396, 0.7714, 0.4661], ["Fe", "2i", 0.1106, 0.2507, 0.7086], ["Br", "2i", 0.17, 0.2328, 0.4526], ["Br", "2i", 0.2427, 0.7469, 0.1452], ["Br", "2i", 0.293, 0.9859, 0.77], ["Br", "2i", 0.2953, 0.5095, 0.748]], "relaxed_in": "r²SCAN+U+rVV10 (U = 2.5 eV on Fe)", "starting_structure": "a calculated one from the Alexandria database"}, "values": {"magnetic_order": "antiferromagnetic", "kind_of_order_is_decided_in_this_method": true, "net_moment_μB_per_formula_unit": 0.0, "site_moments_μB": {"Fe": [3.52, -3.52], "Br1": [0.03, -0.03], "Br2": [0.04, -0.04], "Br3": [0.03, -0.03], "Br4": [0.04, -0.04]}, "list_of_orders": [{"order": "the ground state's order (spins opposed in none of the Fe–Fe pairs at 5.98 Å, all at 6.12 Å and all at 6.66 Å)", "energy_meV_per_magnetic_atom": -1.2}, {"order": "spins opposed in all of the Fe–Fe pairs at 5.98 Å, none at 6.12 Å and none at 6.66 Å", "energy_meV_per_magnetic_atom": -1.1}, {"order": "spins opposed in none of the Fe–Fe pairs at 5.98 Å, all at 6.12 Å and none at 6.66 Å", "energy_meV_per_magnetic_atom": -1.1}, {"order": "spins opposed in all of the Fe–Fe pairs at 5.98 Å, none at 6.12 Å and all at 6.66 Å", "energy_meV_per_magnetic_atom": -1.1}, {"order": "parallel spins", "energy_meV_per_magnetic_atom": 0}]}, "ground_state": {"method": "r²SCAN+U+rVV10", "program": "dft", "energy_above_hull_meV_per_atom": 34}, "notes_on_the_results": {"notes": ["By their coarse meshes of k-points, the list's energies can be several meV off.", "The crystal's relaxation began in space group P2_1/m with 14 atoms in the primitive cell, and didn't keep that symmetry.", "Spins are parallel out to 5.98 Å, and opposed in all of the Fe–Fe pairs at 6.12 Å and in all at 6.66 Å. The spins form alternating (−1 1 2) layers, 3.1 Å apart.", "This is the lowest state found from 22 collinear starts. The list's distances and energies, per Fe, are from rougher runs with fewer k-points, on the structure relaxed from parallel spins. With the full k-points, and relaxed only where that promised a gain, this state lies 1.2 meV per Fe below parallel spins. Relaxing this order promised next to no gain, so its structure is the one to which the parallel start relaxed. The list leaves out further states, from −0.9 up.", "The electrons with a U may settle in several states, and this is the lowest that a search found in this cell. The orbitals with a U have less symmetry than the starting structure, and the atoms were free to follow. A run that starts from free atoms' orbitals, with high parallel spins, ends instead in another insulating state. That lies 3 meV per atom above the lowest state that a search of the orbitals finds, with both on a starting guess that a learned potential had relaxed and DFT hadn't."]}}